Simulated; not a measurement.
{"formula": "Sr3MgV2O9", "space_group": "P-3m1", "property": "spin–orbit splittings at the band edges", "method": {"name": "r²SCAN with spin–orbit coupling", "program": "dft", "known_error": "In our tests on 11 semiconductors with no atom heavier than tellurium, r²SCAN's split-off energies were typically 5% under the measured ones (in Carrier and Wei, arXiv:cond-mat/0403409), while its gaps are usually too narrow, and its spin splittings have had only one test against measurement (Sakano et al., arXiv:1205.3005)."}, "notes": ["The bands, and so the gap, were made self-consistent with spin–orbit coupling, with no atom moved.", "The crystal has an inversion, which with time reversal keeps every level twofold, so no band's spins are split.", "The remaining notes are on the crystal's structure and ground state.", "The gap in r²SCAN is typically 20 to 30% too narrow, by our tests."], "structure": {"cell": {"a": 5.466, "c": 6.717}, "sites": [["Sr", "1a", 0, 0, 0], ["Sr", "2d", "1/3", "2/3", 0.3184], ["Mg", "1b", 0, 0, 0.5], ["V", "2d", "1/3", "2/3", 0.8179], ["O", "3e", 0.5, 0, 0], ["O", "6i", 0.1737, 0.8263, 0.6775]], "relaxed_in": "r²SCAN", "starting_structure": "a calculated one from the Alexandria database"}, "values": {"r²SCAN_gap_without_the_coupling_eV": 1.54, "r²SCAN_gap_with_the_coupling_eV": 1.54, "valence_top_at": "A", "conduction_bottom_at": "Γ", "valence_spin_splitting_meV": 0, "valence_spin_splitting_coefficient_α_eV_Å": 0, "conduction_spin_splitting_meV": 0, "conduction_spin_splitting_coefficient_α_eV_Å": 0}, "ground_state": {"method": "r²SCAN", "program": "dft", "energy_above_hull_meV_per_atom": 92, "magnetic_order": "none"}, "notes_on_the_results": {"notes": ["Without the coupling, the valence edge at A has three levels within 22 meV. With it, the second pair of levels there lies 16 meV lower than the first, and the third 34 meV lower. The closest fit to one threefold level has a split-off energy of 22 meV. That doesn't count as a value, since unrelated levels can fit so small an energy by chance.", "Without the coupling, the conduction edge at Γ has three levels within 129 meV. With it, the second pair of levels there lies 124 meV higher than the first, and the third 140 meV higher. The closest fit to one threefold level has a split-off energy of 27 meV. That doesn't count as a value, since unrelated levels can fit so small an energy by chance."]}, "run_times": {"this_property": ["r²SCAN+SOC single point with band energies (15 atoms, 72 k-points, with a search for the band edges over many further k-points): 10 s on 16 vCPUs (AMD EPYC)."]}}